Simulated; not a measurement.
{"formula": "TiPd3Sn", "space_group": "Cmcm", "property": "optical response and colour of a metal", "method": {"name": "r²SCAN", "program": "dft", "known_error": "In our tests on 21 metals, its reflectance near 633 nm missed the measured one by 4 percentage points in the median, but by 19 to 28 in copper, TiN and AuAl₂, and in an earlier test by 38 in VN."}, "notes": ["The spectrum is that of independent particles, without local fields or spin–orbit coupling. The free electrons' damping isn't calculated, but taken as 0.1 eV. The transitions between bands are smeared by 0.1 eV, and their lifetimes, which would smooth peaks and dips, are left out.", "A reflectance is a flat surface's at normal incidence, and the colour is that of its mirror reflection in daylight. They and ε are means over polarisations. The film is free-standing and has that mean ε, and the sunlight is AM1.5G. The sphere is far smaller than the wavelength, and a value for a range is a mean over photon energy. The dip is the lowest clear local minimum from 390 to 750 nm, and its place is only rough.", "The lowest plasmon is taken as the first energy at which ε₁ rises through zero with an ε₂ under 2, or under 5 if that zero is sharp. The strongest peak of energy loss can lie far higher. Over 8 eV ε₁ often grazes zero, so the plasmon can be many eV wide, and another zero could have counted. Its energy hasn't been tested against measurement."], "structure": {"cell": {"a": 4.696, "b": 14.549, "c": 4.706}, "sites": [["Ti", "4c", 0, 0.1401, 0.25], ["Pd", "4c", 0, 0.5556, 0.25], ["Pd", "4c", 0, 0.7503, 0.25], ["Pd", "4c", 0, 0.9483, 0.25], ["Sn", "4c", 0, 0.3549, 0.25]], "relaxed_in": "r²SCAN", "starting_structure": "a calculated one from the Alexandria database"}, "values": {"unscreened_plasma_energy_of_free_electrons_eV": 3.71, "least_unscreened_plasma_energy_over_polarisations_eV": 1.71, "polarisation_of_plasmon_and_onset": "along a", "lowest_plasmon_eV": 12.36, "interband_onset_eV": null, "reflectance_percent": {"450 nm": 52, "550 nm": 49, "633 nm": 50, "650 nm": 51}, "permittivity_at_633_nm": {"ε1": 5.5, "ε2": 21}, "dip_in_reflectance": {"wavelength_nm": 540, "reflectance_percent": 49}, "interband_ε2": {"0.5 eV": 30, "0.75 eV": 29, "1 eV": 28, "1.25 eV": 21, "1.5 eV": 26, "2 eV": 20, "3 eV": 22, "5 eV": 7.2}, "colour_CIELAB": {"L*": 76, "a*": 2, "b*": -2, "C*": 3}, "sunlight_absorbed_by_an_opaque_piece_percent": 46, "daylight_through_a_10_nm_film_percent": 22, "width_of_hyperbolic_range_eV": 0.0, "absorption_of_a_small_sphere_in_water_um2_per_um3": {"400 to 700 nm": 11, "700 to 1350 nm": 5.1}, "mean_interband_ε2_from_800_to_2500_nm": 26}, "ground_state": {"method": "r²SCAN", "program": "dft", "energy_above_hull_meV_per_atom": 0, "magnetic_order": "none"}, "notes_on_the_results": {"notes": ["The free electrons' plasma energy is 3.71 eV (4.4 along a, 1.7 along b and 4.4 along c). The plasmon is given for light polarised along a, where the crystal conducts best. That polarisation's ε₁ first rises through zero at 0.71 eV, but with an ε₂ of 38 that is too damped to count as a plasmon. The lowest zero that is sharp, or has little loss, is the plasmon at 12.36 eV.", "Up to 8 eV, the mean ε₂ of the transitions between bands has local peaks of 26 at 1.5 eV and 22 at 3.0 eV. For light polarised along a, the ε₂ of the transitions between bands is already over 1 at 0.3 eV, the lowest energy that is looked at, so no onset is given. A clear window, in which it stays under 1 just above the plasmon, is looked for only where the plasmon lies under 5 eV.", "At 633 nm, by axis, ε is 6.4 + 14i along a, 1.1 + 29i along b and 9.1 + 20i along c. Depending on the polarisation, it reflects 43% along a, 59% along b and 49% along c, a contrast of 16 points.", "The absorption of a small sphere of it in water has no strong, clear peak between 0.5 and 5 eV, but rises to 72 μm² per μm³ by 5 eV. The sphere's plasmon needs ε₁ near −3.5 and a small ε₂.", "From 0.3 eV, the lowest energy that is looked at, to 1.32 eV, ε₁ is negative for one polarisation and positive for another, and that is the widest of several such stretches. But to count as hyperbolic it has to be larger in size than ε₂ in both, and no such range is 0.05 eV wide. Within that stretch it comes nearest at 0.57 eV, where ε is −25 + 38i along a, 16 + 22i along b and −20 + 43i along c."]}, "run_times": {"this_property": ["r²SCAN single point with independent-particle optics (10 atoms, 378 k-points, 189-point k-mesh for the optics, 171 bands, k·p interpolation between the k-points): 2.4 min on 4 vCPUs (AMD EPYC)."]}}